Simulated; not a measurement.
{"formula": "CaLaCuAl7", "space_group": "P4mm", "property": "electric field gradients and quadrupole couplings", "method": {"name": "r²SCAN", "program": "dft", "known_error": "In our tests on 74 crystals, 83 quadrupole couplings of various elements lay typically 10% from the measured ones, and within 25% four times in five, though small ones can be far off."}, "notes": ["The gradients are for atoms at rest. Vzz is the tensor's principal value of largest size. A coupling is the size of eQVzz/h, for the isotope's tabulated quadrupole moment Q (Stone, IAEA, INDC(NDS)-0833, 2021). A site's number counts its element's sites in the structure's order."], "values": {"sites": {"Ca": {"Vzz_1e21_V_per_m2": 1.16, "asymmetry": 0.0, "isotope": "43Ca", "quadrupole_coupling_size_MHz": 1.14, "highest_NQR_line_MHz": 0.245}, "La": {"Vzz_1e21_V_per_m2": 5.81, "asymmetry": 0.0, "isotope": "139La", "quadrupole_coupling_size_MHz": 29.0, "highest_NQR_line_MHz": 6.2}, "Cu": {"Vzz_1e21_V_per_m2": -0.84, "asymmetry": 0.0, "Vzz_axis": "along c (towards a neighbouring Al)", "isotope": "63Cu", "quadrupole_coupling_size_MHz": 4.49, "highest_NQR_line_MHz": 2.24}, "Al1": {"Vzz_1e21_V_per_m2": -0.11, "asymmetry": 0.0, "isotope": "27Al", "quadrupole_coupling_size_MHz": 0.375, "highest_NQR_line_MHz": 0.113}, "Al2": {"Vzz_1e21_V_per_m2": -0.52, "asymmetry": 0.0, "isotope": "27Al", "quadrupole_coupling_size_MHz": 1.84, "highest_NQR_line_MHz": 0.553}, "Al3": {"Vzz_1e21_V_per_m2": -1.31, "asymmetry": 0.0, "isotope": "27Al", "quadrupole_coupling_size_MHz": 4.63, "highest_NQR_line_MHz": 1.39}, "Al4": {"Vzz_1e21_V_per_m2": 1.52, "asymmetry": 0.42, "isotope": "27Al", "quadrupole_coupling_size_MHz": 5.39, "highest_NQR_line_MHz": 1.57}, "Al5": {"Vzz_1e21_V_per_m2": -1.59, "asymmetry": 0.15, "isotope": "27Al", "quadrupole_coupling_size_MHz": 5.63, "highest_NQR_line_MHz": 1.68}}}, "structure": {"cell": {"a": 4.257, "c": 11.062}, "sites": [["Ca", "1a", 0, 0, 0], ["La", "1b", 0.5, 0.5, 0.4904], ["Cu", "1b", 0.5, 0.5, 0.1194], ["Al", "1a", 0, 0, 0.3795], ["Al", "1a", 0, 0, 0.6104], ["Al", "1b", 0.5, 0.5, 0.9023], ["Al", "2c", 0.5, 0, 0.2329], ["Al", "2c", 0.5, 0, 0.7532]], "relaxed_in": "r²SCAN", "starting_structure": "a calculated one, made by putting other elements into a structure from the Materials Project or the Crystallography Open Database and relaxing it with the learned potential PET-OMat"}, "ground_state": {"method": "r²SCAN", "program": "dft", "energy_above_hull_meV_per_atom": 3, "magnetic_order": "none"}, "notes_on_the_results": {"notes": ["By Löwdin's projections, Cu's d orbitals hold 9.71 electrons, and dxy + dx²−y² − (dxz + dyz)/2 − dz² is 0.00, with z along the axis of Vzz. These counts move charge from anions to cations, so they compare only between sites with like neighbours, and to about 0.03 electron. A positive imbalance makes Vzz more positive, but uneven p orbitals, which aren't counted, often outweigh it.", "At Ca, La, Al1, Al2, Al3, Al4 and Al5, a coarser mesh of k-points may change the gradient by up to a quarter, or by 0.04 × 10²¹ V/m² where it is small."]}, "run_times": {"this_property": ["r²SCAN single point with electric field gradients, 2 runs (10 atoms): 10 s (968 k-points) and 16 s (1,960 k-points) on 16 vCPUs (AMD EPYC).", "r²SCAN single point (10 atoms, 432 k-points): 31 s on 4 vCPUs (AMD EPYC).", "Together these used 9.0 vCPU-minutes."]}}